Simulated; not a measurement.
{"defect": "Mo in place of Al", "place": "0.0 Å into the amorphous InGa₃Zn₂O₈ from interface 1, amorphous InGa₃Zn₂O₈ under amorphous Al₂O₃", "stack": "amorphous Al₂O₃ on amorphous InGa₃Zn₂O₈", "series": ["an impurity on one Al site of amorphous Al₂O₃ (at atom Al149) in a stack of amorphous Al₂O₃ on amorphous InGa₃Zn₂O₈, by its element"], "model": "The clean cell has 270 atoms and is 11.0 × 11.0 Å in the plane. It repeats 14 Å of amorphous InGa₃Zn₂O₈ and 11 Å of amorphous Al₂O₃, with no vacuum. The periodic stack has 14 Å of amorphous InGa₃Zn₂O₈ and 11 Å of amorphous Al₂O₃, with two abrupt interfaces and no hydrogen. Both glasses were melted and quenched together, with walls to keep their cations from mixing, on the learned potential NEP89, and then annealed on the learned potential PET-MAD, while a restraint kept the layers from polarising along the normal. This one was chosen from 8 that r²SCAN relaxed, by their energies, gaps, built-in fields and odd coordinations. It was quenched as InGaZnO₄, and Ga then replaced half of the In, evenly in depth and on the sites with fewer neighbours. r²SCAN aged it by keeping whichever of 1022 local disturbances lowered it, and relaxed its atoms and its period at a fixed area. The glass rearranged on that replacement, with atoms moving by up to 2.2 Å, so a site may have other neighbours than in the InGaZnO₄ stack. It is one model of many possible local structures.", "method": "Plane-wave PAW DFT in our DFT code, with waves that fade out about a cutoff of 510 eV and end at 561, the one k-point (¼, ¼, ¼) and 0.01 eV of Gaussian smearing. The meta-GGA r²SCAN and the screened hybrid HSE06 each relaxed all the atoms, at a fixed lattice. The learned potential PET-MAD, which knows no charge, relaxed 40 starts near this site and proposed 4 forms. Rough neutral single points, and then the relaxed states' orbitals, suggested which charges could be stable with the Fermi level between about 0.0 and 4.5 eV on HSE06's scale below. No charge past ±4 was tried, nor past ±2 in a cell that differs from the clean one only by an O atom or an added H. r²SCAN relaxed the likeliest forms, and some that were built by rule, with the charge +3, +2, +1 or 0. In each charge that it held, it also relaxed any new form among the lowest two that another learned potential found from those forms and 32 or more distortions. That search had two rounds, whose starts and forms are counted together, repeats included. The second had more and other distortions, and handed up to twice as many forms to r²SCAN. HSE06 relaxed the lowest of them and further starts, with the charge +3, +2, +1 or 0. Each charge's lowest state was then solved again, in every functional, with a free spin and a search for lower electronic states. A charge counts only if it stays at the defect. Its periodic images are removed by this study's own solution of Komsa and Pasquarello's model, with a Gaussian charge and a fitted dipole between layers of calculated permittivity, lined up at the far atoms. As a check, HSE06 relaxed each state again in a cell of twice the area, without that search. A layer's band edges are calculated apart, in the same functional on a k-mesh, and lined up by the potential at its inner atoms. They are the bulk material's, and lack a thin layer's confinement, though a monolayer's are those of the lone sheet. A crystal's have r²SCAN's shift from spin–orbit coupling, which nothing else has, and a glass's lie in the tails of its bands. No energy has vibrations or temperature.", "known_errors": "Against 10 measured levels of dangling bonds at Si and SiC under SiO₂, HSE06 was 0.58 eV off on average (28% of the gap). That failed our check, as it did no better between like cases than predicting no change. On Si its +1/0 levels were on average 0.31 eV too low (28%), and its 0/−1 levels 0.13 eV too high (12%). On SiC those of a C adatom over a second-layer C, which may not be the measured centre, were 2.01 eV too high (62%). Against 46 measured levels of main-group defects in bulk crystals, placed in the middle of such stacks' channels, HSE06 gave a value for 43, and was 0.13 eV off on average (7% of the gap). That missed our marks, but beat predicting no change between like cases. Against 24 measured levels of transition metals placed likewise, HSE06 was 0.18 eV off on average (13% of the gap). That passed our check. Against 9 measured levels in insulators, which are less surely assigned, HSE06 gave a value for 7, and was 0.54 eV off on average (8% of the insulator's calculated gap), mostly too low. That missed our marks, but beat predicting no change between like cases. Against 36 measured valence offsets at insulators, HSE06 was 0.73 eV off on average (36% of their size), mostly too low. That missed our marks, but beat predicting no change between like cases. HSE06's isotropic hyperfine couplings were a median of 22% from 9 measured ones. That missed our marks, but beat predicting no change between like cases. A 4×4 k-mesh moved r²SCAN's formation energies of seven defects by up to 0.03 eV (about 1%) in a stack on Si that is 12 Å wide, and a Si vacancy's by 0.18 eV (about 5%) in one of 11 Å. The search for forms had one round unless the method says two, and it can miss a lower one, above all in a glass. After one round, a harder search put some charge over 0.1 eV lower in r²SCAN in 18 of 70 random defects, by 0.55 eV on average (19% of those formation energies) and up to 1.3. After two, a third round did so in 8 of 50 others, by 0.47 eV on average (23% of those formation energies) and up to 1.0. A state with fewer than two unpaired electrons had our DFT code's light search for lower electronic states, and its standard one lowered none of 180 such states. In 139 defects, VASP's r²SCAN levels on the same structures differed by 0.02 eV on average (0.8% of the first layer's HSE06 gap).", "notes": ["A level within about 1 eV of an edge of amorphous InGa₃Zn₂O₈ may be that of a carrier which the glass traps by itself, beside the defect.", "In HSE06 the valence band of amorphous Al₂O₃ reaches into the gap of amorphous InGa₃Zn₂O₈, to 0.26 eV, so a level or a Fermi level under that lies in that band."], "conventions": "Edges, levels and orbitals count from each functional's own valence edge of amorphous InGa₃Zn₂O₈, where that layer comes nearest to the defect. A formation energy has the Fermi level there, and exchanges atoms with bcc Mo and fcc Al. A solid element has its r²SCAN structure, a dense k-mesh, and no spin unless it's Cr, Mn, Fe, Co or Ni. A hybrid's energy for a metal is a doubtful zero, as the program often warned there of an unstable state, and its search lowered Co and Ni by 0.1 to 0.3 eV an atom. Atoms keep their numbers in the clean stack. The near atoms' places count from the defect's centre, with z across the layers. Each is at its periodic image nearest that, so a bond may cross the cell's edge. An IAO charge is an atom's charge in our DFT code's intrinsic atomic orbitals. A distortion includes any shift of whole layers against each other, which so small a cell can exaggerate.", "the_site_in_the_clean_stack_in_HSE06": {"atoms": [{"atom": "Al149", "bonds_angstrom": ["O 1.750", "O 1.772", "O 1.779", "O 1.845", "O 2.184"], "iao_charge": 1.29}]}, "band_edges_eV": {"HSE06": {"amorphous InGa₃Zn₂O₈": {"valence": 0.0, "conduction": 2.86}, "amorphous Al₂O₃": {"valence": 0.26, "conduction": 5.7}}, "HISS": {"amorphous InGa₃Zn₂O₈": {"valence": 0.0, "conduction": 3.81}, "amorphous Al₂O₃": {"valence": 0.2, "conduction": 6.71}}, "TASK": {"amorphous InGa₃Zn₂O₈": {"valence": 0.0, "conduction": 2.71}, "amorphous Al₂O₃": {"valence": 0.15, "conduction": 6.27}}, "r²SCAN": {"amorphous InGa₃Zn₂O₈": {"valence": 0.0, "conduction": 1.71}, "amorphous Al₂O₃": {"valence": 0.19, "conduction": 4.57}}}, "lowest held charges as the Fermi level rises through the gap of amorphous InGa₃Zn₂O₈": {"HSE06": ["+3", "+2", "+1"], "HISS": ["+3", "+2", "+1"], "TASK": ["+3", "+2", "+1"], "r²SCAN": ["+3", "+2"]}, "charge_transition_levels": [{"charges": "+3/+2", "eV": {"HSE06": 1.28, "HISS": 1.45, "TASK": 0.52, "r²SCAN": 0.63}, "against amorphous InGa₃Zn₂O₈": {"in the gap": ["HSE06", "HISS", "TASK", "r²SCAN"]}, "in_HSE06": {"both_charges_can_be_the_lowest": true, "mass_weighted_distortion_angstrom_root_u": 7.1, "note": "The two charges differ in their bonds, so the distortion and any relaxation energy include that rebonding, which may have a barrier.", "from the edges of amorphous InGa₃Zn₂O₈, eV": {"over_valence": 1.28, "under_conduction": 1.58}, "from the edges of amorphous Al₂O₃, eV": {"over_valence": 1.02, "under_conduction": 4.42}, "at the fixed atoms of charge +3": {"vertical_level_eV": 2.85, "relaxation_energy_eV": 1.57}, "at the fixed atoms of charge +2": {"vertical_level_eV": 0.09, "relaxation_energy_eV": 1.19}, "eV in a cell of twice the area": 1.32}}, {"charges": "+2/+1", "eV": {"HSE06": 2.46, "HISS": 2.74, "TASK": 1.62, "r²SCAN": 1.71}, "against amorphous InGa₃Zn₂O₈": {"in the gap": ["HSE06", "HISS", "TASK"], "over the conduction edge": ["r²SCAN"]}, "in_HSE06": {"both_charges_can_be_the_lowest": true, "mass_weighted_distortion_angstrom_root_u": 4.4, "note": "The two charges differ in their bonds, so the distortion and any relaxation energy include that rebonding, which may have a barrier.", "from the edges of amorphous InGa₃Zn₂O₈, eV": {"over_valence": 2.46, "under_conduction": 0.4}, "from the edges of amorphous Al₂O₃, eV": {"over_valence": 2.2, "under_conduction": 3.24}, "at the fixed atoms of charge +2": {"vertical_level_eV": 3.63, "relaxation_energy_eV": 1.17}, "at the fixed atoms of charge +1": {"vertical_level_eV": 1.15, "relaxation_energy_eV": 1.31}, "eV in a cell of twice the area": 2.45}}], "U = E(q+1) + E(q−1) − 2E(q), in eV, by q": {"+2": {"HSE06": 1.18, "HISS": 1.29, "TASK": 1.11, "r²SCAN": 1.08}}, "charge_states": [{"charge": "+3", "formation_energy_eV": {"HSE06": -2.26, "HISS": -3.45, "r²SCAN": 0.18}, "in_HSE06": {"net_spin_moment_mu_B": 0, "atoms": [{"atom": "Mo271", "bonds_angstrom": {"O130": 1.786, "O134": 1.81, "O204": 1.846, "O105": 1.912, "O82": 2.05, "O117": 2.382, "O229": 2.388}, "iao_charge": 1.96}, {"atom": "In36", "bonds_angstrom": {"O75": 2.079, "O261": 2.131, "O242": 2.155, "O245": 2.216, "O206": 2.217}, "iao_charge": 1.22, "iao_charge_in_the_clean_stack": 1.21}, {"atom": "O70", "bonds_angstrom": {"Ga39": 1.912, "Zn43": 2.044, "In31": 2.078}, "bond_angles_degrees": [112.6, 118.4, 128.9], "iao_charge": -0.93, "iao_charge_in_the_clean_stack": -0.92}, {"atom": "O82", "bonds_angstrom": {"Al153": 1.917, "Al172": 1.921, "Mo271": 2.05}, "bond_angles_degrees": [90.7, 92.8, 127.1], "iao_charge": -0.81, "iao_charge_in_the_clean_stack": -0.87}, {"atom": "Al171", "bonds_angstrom": {"O210": 1.804, "O228": 1.813, "O205": 1.82, "O229": 1.838, "O134": 2.067}, "iao_charge": 1.27, "iao_charge_in_the_clean_stack": 1.26}, {"atom": "Al146", "bonds_angstrom": {"O133": 1.808, "O115": 1.82, "O225": 1.835, "O113": 1.854}, "bond_angles_degrees": [80.2, 93.7, 104.2, 106.7, 111.1, 156.2], "iao_charge": 1.39, "iao_charge_in_the_clean_stack": 1.35}, {"atom": "O213", "bonds_angstrom": {"Al167": 1.772, "Al186": 1.88, "Al189": 1.89}, "bond_angles_degrees": [94.2, 112.4, 120.6], "iao_charge": -0.88, "iao_charge_in_the_clean_stack": -0.85}, {"atom": "Al187", "bonds_angstrom": {"O92": 1.774, "O251": 1.782, "O99": 1.787, "O97": 1.982}, "bond_angles_degrees": [83.9, 86.8, 111.5, 114.9, 118.2, 125.3], "iao_charge": 1.32, "iao_charge_in_the_clean_stack": 1.3}], "new_bonds_angstrom": {"Ga3–O103": 2.19, "O82–Mo271": 2.05, "O97–Al187": 1.98, "O105–Mo271": 1.91, "O117–Mo271": 2.38, "O130–Mo271": 1.79, "O134–Mo271": 1.81, "Al150–O236": 2.09, "O204–Mo271": 1.85, "O229–Mo271": 2.39}, "broken_bonds_angstrom": {"In36–O70": 2.7, "O82–Al171": 2.51, "Al146–O213": 2.67, "Al187–O249": 2.45}, "largest_move_of_a_host_atom_angstrom": {"within 5 Å": 0.57, "beyond": 0.45}, "localised_orbitals": [{"eV": 2.45, "spin": "both", "filling": 0.0, "share_on_the_near_atoms": 0.96, "largest_shares": {"Mo271": 0.57, "O134": 0.11}}, {"eV": 2.74, "spin": "both", "filling": 0.0, "share_on_the_near_atoms": 0.94, "largest_shares": {"Mo271": 0.55, "O130": 0.09}}, {"eV": 3.5, "spin": "both", "filling": 0.0, "share_on_the_near_atoms": 0.91, "largest_shares": {"Mo271": 0.52, "O204": 0.11, "O134": 0.11, "O130": 0.08}}], "included_correction_for_periodic_images_eV": 0.64, "near_atoms_angstrom": {"Mo271": [-0.1, -0.33, -0.04], "O105": [0.54, 1.4, -0.54], "O130": [-0.34, -0.29, -1.81], "O134": [-1.75, -0.04, 0.64], "O82": [0.75, 0.27, 1.73], "O204": [1.41, -1.38, 0.06], "O229": [-0.57, -1.9, 1.7], "O117": [-0.75, -2.47, -0.86], "Al172": [1.49, -1.49, 1.99], "Al169": [0.54, 2.9, 0.41], "Al171": [-1.44, -0.56, 2.61], "In40": [0.73, 1.42, -2.77], "Ga8": [1.06, -2.84, -1.06], "Al153": [2.45, 1.12, 1.96], "Al179": [-3.53, 0.05, -0.15], "In31": [-2.2, -1.45, -2.36], "O113": [-0.89, 3.19, 1.34], "O112": [-3.07, 0.39, -1.8], "O210": [-2.13, 1.07, 2.96], "O228": [-0.83, -0.63, 4.32], "O205": [-3.07, -1.25, 3.06], "O206": [-1.52, -0.89, -4.35], "O225": [-1.42, -4.99, 0.35], "O70": [-2.91, -3.2, -3.23], "Al146": [-1.21, 4.95, 1.83], "O115": [-2.84, 4.22, 2.19], "O133": [0.43, -5.4, 2.21], "Ga39": [-1.55, -4.17, -4.14], "Al189": [-0.31, 3.35, 5.14], "O75": [-4.02, -0.13, -4.79], "In36": [-3.12, -1.84, -5.55], "O213": [-0.82, 5.05, 4.47], "Al186": [0.93, -5.47, 3.98], "Zn43": [-4.83, -3.9, -3.32], "O261": [-2.27, -3.78, -5.82], "Al167": [-1.58, -4.76, 5.53], "O245": [-5.0, -2.95, -5.14], "O242": [-2.32, -1.17, -7.44], "O251": [-2.78, -1.69, 8.07], "O97": [-1.79, -0.47, 10.04], "Al187": [-2.37, -2.33, 9.68], "O99": [-1.06, -3.5, 10.02], "O92": [-3.55, -2.12, 10.99]}}, "change of HSE06's formation energy in a cell of twice the area, eV": -0.04, "higher_forms_without_the_electronic_search": {"HSE06": [{"eV_higher": 0.06, "net_spin_moment_mu_B": 0, "new_bonds_angstrom": {"Ga3–O103": 2.2, "O82–Mo271": 1.96, "O97–Al187": 1.99, "O105–Mo271": 1.88, "O130–Mo271": 1.76, "O134–Mo271": 1.8, "Al150–O236": 2.09, "O204–Mo271": 1.86, "O229–Mo271": 2.43}, "broken_bonds_angstrom": {"O82–Al171": 2.73, "Al176–O228": 2.46, "Al187–O249": 2.43}}], "r²SCAN": [{"eV_higher": 0.05, "net_spin_moment_mu_B": 0, "new_bonds_angstrom": {"Ga3–O103": 2.21, "O82–Mo271": 1.98, "O97–Al187": 2.0, "O105–Mo271": 1.88, "O130–Mo271": 1.78, "O134–Mo271": 1.82, "Al150–O236": 2.14, "O204–Mo271": 1.87, "O229–Mo271": 2.49}, "broken_bonds_angstrom": {"O82–Al171": 2.72, "Al176–O228": 2.46, "Al187–O249": 2.41}}]}}, {"charge": "+2", "formation_energy_eV": {"HSE06": -0.98, "HISS": -2.0, "r²SCAN": 0.81}, "in_HSE06": {"net_spin_moment_mu_B": 1, "atoms": [{"atom": "Mo271", "bonds_angstrom": {"O134": 1.8, "O105": 1.873, "O130": 1.88, "O204": 1.894, "O82": 2.007}, "iao_charge": 1.81}, {"atom": "O82", "bonds_angstrom": {"Al153": 1.863, "Al172": 1.903, "Mo271": 2.007}, "bond_angles_degrees": [93.6, 96.8, 123.9], "iao_charge": -0.82, "iao_charge_in_the_clean_stack": -0.87}, {"atom": "Al171", "bonds_angstrom": {"O205": 1.807, "O228": 1.812, "O229": 1.818, "O210": 1.836, "O134": 2.037}, "iao_charge": 1.27, "iao_charge_in_the_clean_stack": 1.26}, {"atom": "Al187", "bonds_angstrom": {"O92": 1.776, "O251": 1.784, "O99": 1.789, "O97": 2.01}, "bond_angles_degrees": [83.1, 86.1, 110.8, 115.4, 118.9, 124.7], "iao_charge": 1.31, "iao_charge_in_the_clean_stack": 1.3}, {"atom": "O249", "bonds_angstrom": {"Al158": 1.831, "Al185": 1.843, "Al159": 2.015}, "bond_angles_degrees": [100.0, 110.2, 113.8], "iao_charge": -0.87, "iao_charge_in_the_clean_stack": -0.86}], "new_bonds_angstrom": {"O82–Mo271": 2.01, "O97–Al187": 2.01, "O105–Mo271": 1.87, "O130–Mo271": 1.88, "O134–Mo271": 1.8, "Al150–O236": 2.15, "O204–Mo271": 1.89}, "broken_bonds_angstrom": {"O82–Al171": 2.66, "Al187–O249": 2.39}, "largest_move_of_a_host_atom_angstrom": {"within 5 Å": 0.31, "beyond": 0.42}, "hirshfeld_spins": {"Mo271": 0.79}, "hyperfine_couplings_MHz": [{"atom": "In40", "isotope": "In-115", "isotropic": 490.6, "principal_values": [477.8, 478.8, 515.3]}, {"atom": "Mo271", "isotope": "Mo-95", "isotropic": 80.1, "principal_values": [39.5, 53.7, 147.2]}, {"atom": "O130", "isotope": "O-17", "isotropic": -0.9, "principal_values": [-19.4, 6.3, 10.4]}, {"atom": "O82", "isotope": "O-17", "isotropic": -1.7, "principal_values": [-15.3, 4.0, 6.2]}], "localised_orbitals": [{"eV": 0.48, "spin": "up", "filling": 1.0, "share_on_the_near_atoms": 0.92, "largest_shares": {"Mo271": 0.57, "O130": 0.11}}, {"eV": 3.37, "spin": "up", "filling": 0.0, "share_on_the_near_atoms": 0.81, "largest_shares": {"Mo271": 0.48, "O134": 0.09, "O130": 0.08}}, {"eV": 3.67, "spin": "down", "filling": 0.0, "share_on_the_near_atoms": 0.79, "largest_shares": {"Mo271": 0.52}}, {"eV": 3.8, "spin": "down", "filling": 0.0, "share_on_the_near_atoms": 0.92, "largest_shares": {"Mo271": 0.58, "O130": 0.09, "O134": 0.09}}], "included_correction_for_periodic_images_eV": 0.31, "near_atoms_angstrom": {"Mo271": [-0.06, -0.05, 0.07], "O105": [0.51, 1.61, -0.6], "O130": [-0.18, -0.41, -1.77], "O134": [-1.73, 0.04, 0.72], "O204": [1.32, -1.35, 0.11], "O82": [0.86, 0.29, 1.82], "O229": [-0.63, -1.98, 1.78], "Al172": [1.5, -1.5, 1.96], "Ga8": [0.98, -2.72, -1.08], "Al171": [-1.5, -0.63, 2.63], "Al169": [0.59, 3.04, 0.44], "In40": [0.64, 1.38, -2.8], "O117": [-0.83, -2.92, -1.07], "In31": [-2.04, -1.49, -2.26], "Al153": [2.52, 1.13, 1.98], "O112": [-2.97, 0.38, -1.77], "Al179": [-3.49, 0.05, -0.14], "O210": [-2.15, 1.04, 3.02], "O228": [-0.84, -0.65, 4.31], "O205": [-3.13, -1.26, 3.12], "O251": [-2.78, -1.69, 8.06], "Al159": [-4.45, -2.38, 7.67], "O97": [-1.8, -0.47, 10.03], "Al187": [-2.39, -2.35, 9.67], "Al158": [-3.42, -5.41, 8.0], "O249": [-4.02, -3.92, 8.89], "O99": [-1.07, -3.51, 10.0], "O92": [-3.55, -2.12, 10.99], "Al185": [5.32, -4.23, 9.61]}}, "change of HSE06's formation energy in a cell of twice the area, eV": 0.0}, {"charge": "+1", "formation_energy_eV": {"HSE06": 1.48, "HISS": 0.74, "r²SCAN": 2.52}, "in_HSE06": {"net_spin_moment_mu_B": 2, "atoms": [{"atom": "Mo271", "bonds_angstrom": {"O105": 1.878, "O204": 1.896, "O134": 1.904, "O130": 1.986, "O82": 2.143}, "iao_charge": 1.6}], "new_bonds_angstrom": {"O82–Mo271": 2.14, "O105–Mo271": 1.88, "O130–Mo271": 1.99, "O134–Mo271": 1.9, "O204–Mo271": 1.9}, "largest_move_of_a_host_atom_angstrom": {"within 5 Å": 0.18, "beyond": 0.2}, "hirshfeld_spins": {"Mo271": 1.56}, "hyperfine_couplings_MHz": [{"atom": "In40", "isotope": "In-115", "isotropic": 274.3, "principal_values": [268.9, 269.8, 284.2]}, {"atom": "Mo271", "isotope": "Mo-95", "isotropic": 71.0, "principal_values": [36.8, 86.3, 89.9]}, {"atom": "O130", "isotope": "O-17", "isotropic": -4.1, "principal_values": [-12.3, -3.5, 3.3]}, {"atom": "O134", "isotope": "O-17", "isotropic": 1.4, "principal_values": [-9.1, 6.2, 6.9]}], "localised_orbitals": [{"eV": 1.16, "spin": "up", "filling": 1.0, "share_on_the_near_atoms": 0.94, "largest_shares": {"Mo271": 0.63}}, {"eV": 1.69, "spin": "up", "filling": 1.0, "share_on_the_near_atoms": 0.95, "largest_shares": {"Mo271": 0.59, "O130": 0.11, "O134": 0.09}}, {"eV": 4.66, "spin": "down", "filling": 0.0, "share_on_the_near_atoms": 0.46, "largest_shares": {"Mo271": 0.26, "In40": 0.05}}, {"eV": 5.21, "spin": "up", "filling": 0.0, "share_on_the_near_atoms": 0.75, "largest_shares": {"Mo271": 0.44, "O105": 0.09, "O134": 0.08, "O204": 0.07}}, {"eV": 5.3, "spin": "down", "filling": 0.0, "share_on_the_near_atoms": 0.57, "largest_shares": {"Mo271": 0.37}}], "included_correction_for_periodic_images_eV": 0.08, "near_atoms_angstrom": {"Mo271": [0.0, 0.0, 0.0], "O105": [0.51, 1.66, -0.71], "O204": [1.34, -1.33, 0.12], "O134": [-1.72, 0.0, 0.82], "O130": [-0.13, -0.46, -1.93], "O82": [0.76, 0.23, 1.99], "O229": [-0.58, -2.08, 1.89], "Al172": [1.42, -1.54, 1.97], "Al171": [-1.38, -0.55, 2.59], "Ga8": [0.99, -2.65, -1.1], "Al169": [0.58, 3.04, 0.39], "O117": [-0.82, -2.93, -1.05], "In40": [0.6, 1.36, -2.86], "In31": [-1.98, -1.45, -2.24], "Al153": [2.46, 1.08, 2.0], "Al179": [-3.4, 0.03, -0.06], "O112": [-2.92, 0.4, -1.71]}}, "change of HSE06's formation energy in a cell of twice the area, eV": -0.01, "higher_forms_without_the_electronic_search": {"r²SCAN": [{"eV_higher": 0.52, "net_spin_moment_mu_B": 0, "new_bonds_angstrom": {"O82–Mo271": 2.1, "O105–Mo271": 1.92, "O130–Mo271": 1.97, "O134–Mo271": 1.83, "O204–Mo271": 1.92}, "broken_bonds_angstrom": {"O82–Al171": 2.49}}, {"eV_higher": 0.84, "net_spin_moment_mu_B": 2, "new_bonds_angstrom": {"Ga7–O117": 2.12, "Ga25–O204": 2.03, "Zn59–O90": 2.22, "O82–Mo271": 2.02, "O105–Mo271": 1.95, "O112–Mo271": 2.29, "O130–Mo271": 1.94, "O134–Mo271": 1.97, "Al150–O236": 2.23, "Al188–O229": 2.05, "O204–Mo271": 2.15}, "broken_bonds_angstrom": {"Ga25–O117": 3.05, "In40–O130": 2.52, "Zn59–O112": 2.34, "O82–Al171": 2.96, "O106–Al179": 2.59, "Al172–O240": 2.72}}, {"eV_higher": 1.18, "net_spin_moment_mu_B": 0, "new_bonds_angstrom": {"Ga3–O103": 2.25, "O105–Mo271": 1.96, "O117–Mo271": 2.35, "O130–Mo271": 1.86, "O134–Mo271": 1.85, "O204–Mo271": 1.94}, "broken_bonds_angstrom": {"Al146–O213": 2.58}}]}}], "to_add_to_HSE06's_formation_energies_eV": {"with Al from amorphous Al₂O₃ that is in equilibrium with the element O": -7.49}, "charges_tried_and_not_held": {"HSE06": {"0": "an electron lay in the stack's own empty states, wholly or in part"}, "r²SCAN": {"0": "an electron lay in the stack's own empty states, wholly or in part"}}, "agreement_of_the_functionals": {"formation_energies_of_one_sign": "1 of 3"}, "run_times": ["r²SCAN relaxation in our DFT code, 12 runs (270 atoms): 85 to 1,980 s each on 16 vCPUs (AMD EPYC, AMD EPYC 9755, Intel Xeon).", "search of the defect's forms with the learned potential PET-MAD, 2 runs (270 atoms): 327 to 387 s each on 16 vCPUs (AMD EPYC).", "r²SCAN single point with a search for lower states in our DFT code, 4 runs (270 atoms): 137 to 596 s each on 16 vCPUs (AMD EPYC, AMD EPYC 9755, Intel Xeon).", "r²SCAN rough single points on the proposed forms in our DFT code (270 atoms): 171 s on 16 vCPUs (Intel Xeon).", "relaxations with a learned potential, and not DFT, 6 runs (270 atoms): 6 to 14 s each on one shared H100.", "HSE06 relaxation in our DFT code, 2 runs (270 to 540 atoms): 25 to 29 s each on one H200.", "HSE06 single point with a search for lower states in our DFT code, 4 runs (270 atoms): 588 to 1,359 s each on 32 vCPUs (AMD EPYC, Intel Xeon).", "HSE06 relaxation in our DFT code, 2 runs (270 atoms): 417 to 772 s each on 16 vCPUs (AMD EPYC, Intel Xeon 6975P-C).", "HSE06 relaxation in our DFT code, 3 runs (270 atoms): 699 to 2,437 s each on 32 vCPUs (AMD EPYC 9755, Intel Xeon).", "HISS single point with a search for lower states in our DFT code, 3 runs (270 atoms): 75 to 93 s each on one H100.", "HISS single point with a search for lower states in our DFT code (270 atoms): 559 s on 32 vCPUs (AMD EPYC).", "TASK single point with a search for lower states in our DFT code, 3 runs (270 atoms): 16 to 19 s each on one H100.", "TASK single point with a search for lower states in our DFT code (270 atoms): 145 s on 16 vCPUs (AMD EPYC).", "HSE06 single point with a search for lower states in our DFT code, 4 runs (270 atoms): 60 to 157 s each on one H100.", "r²SCAN relaxation in our DFT code (270 atoms): 15 s on one H100.", "HSE06 relaxation in our DFT code, 3 runs (540 atoms): 55 to 104 s each on one H100."]}